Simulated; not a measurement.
{"formula": "AgBS2", "space_group": "R3c", "property": "Seebeck coefficient against doping and temperature", "of": {"carriers": "holes"}, "method": {"name": "Boltzmann equation at a constant relaxation time, on r²SCAN's bands with spin–orbit coupling", "program": "The DFT code and BoltzTraP2 26.3.1", "known_error": "In our only tests with gaps over 1 eV in r²SCAN, on three oxides and TiCoSb, whose gaps reach 2.2 eV, it fell short of all 14 measured coefficients, typically by a third."}, "notes": ["BoltzTraP2 interpolated the bands from 83 k-points that symmetry leaves distinct, and misses further points near the edges by about 3 meV.", "Each mass is that of one parabolic band with as many holes and the same conductivity or Seebeck coefficient.", "The values without an axis are for grains of all orientations side by side.", "While one sign of carrier conducts, the coefficient depends on how the relaxation time changes with energy, and not on its length. The second set of values has scattering in proportion to the density of states, which in doped crystals missed measurements by more, nearly always falling short, and sometimes had the wrong sign.", "The highest power factor is sought among the dopings of 10¹⁷ to 10²¹ per cm³ that give the coefficient the carriers' own sign, and leave the Fermi level within 0.5 eV of the gap.", "Doping only moves the Fermi level in the static crystal's bands, which is crude at 10²¹ per cm³. Phonon drag and polarons are left out, and whether the crystal can be so doped or so heated isn't calculated.", "The remaining notes are on the crystal's structure and ground state.", "r²SCAN puts Cu's and Ag's filled d levels too high, so such a compound's gap is typically 0.6 to 1.1 eV too narrow, and can close."], "caution": "The crystal's structure or ground state is in some doubt; see the notes after the results.", "values": {"net_doping_per_cm3": [1e+18, 1e+19, 1e+20, 1e+21], "seebeck_coefficient_microvolt_per_K": {"300 K": [619, 421, 226, 61], "600 K": [688, 490, 292, 104], "900 K": [724, 526, 328, 133]}, "seebeck_coefficient_with_scattering_by_density_of_states_microvolt_per_K": {"300 K": [586, 387, 191, 33], "600 K": [649, 451, 254, 71], "900 K": [687, 489, 291, 99]}, "seebeck_coefficient_by_axis_microvolt_per_K": {"a": {"300 K": [614, 416, 220, 45], "600 K": [673, 475, 277, 82], "900 K": [706, 508, 309, 113]}, "c": {"300 K": [634, 436, 241, 89], "600 K": [719, 520, 323, 134], "900 K": [753, 555, 356, 157]}}, "conductivity_over_relaxation_time_1e18_per_ohm_m_s": {"300 K": [0.011, 0.11, 1.1, 10], "600 K": [0.01, 0.1, 1.0, 9.0], "900 K": [0.009, 0.09, 0.89, 7.7]}, "conductivity_over_relaxation_time_by_axis_1e18_per_ohm_m_s": {"a": {"300 K": [0.012, 0.12, 1.2, 9.8], "600 K": [0.01, 0.1, 1.0, 7.9], "900 K": [0.0083, 0.083, 0.82, 6.4]}, "c": {"300 K": [0.0088, 0.089, 0.92, 11], "600 K": [0.01, 0.1, 1.0, 11], "900 K": [0.01, 0.1, 1.0, 10]}}, "fermi_level_below_the_valence_band_top_eV": {"300 K": [-0.13, -0.07, 0.0, 0.13], "600 K": [-0.3, -0.18, -0.06, 0.11], "900 K": [-0.5, -0.32, -0.14, 0.08]}, "conductivity_mass_in_electron_masses": {"300 K": [2.6, 2.6, 2.6, 2.7], "600 K": [2.7, 2.7, 2.7, 3.1], "900 K": [3.1, 3.1, 3.2, 3.7]}, "seebeck_mass_in_electron_masses": {"300 K": [2.7, 2.6, 2.6, 2.1], "600 K": [2.3, 2.3, 2.2, 1.9], "900 K": [2.0, 2.0, 2.0, 1.7]}, "highest_power_factor_over_relaxation_time_1e10_W_per_m_K2_s": {"300 K": 6.5, "600 K": 12, "900 K": 15}, "doping_at_that_power_factor_per_cm3": {"300 K": 3e+20, "600 K": 4e+20, "900 K": 5e+20}, "seebeck_coefficient_at_that_power_factor_microvolt_per_K": {"300 K": 152, "600 K": 173, "900 K": 184}, "gap_of_these_bands_eV": 2.29}, "structure": {"cell": {"a": 15.517, "c": 7.322}, "sites": [["Ag", "18b", 0.0131, 0.4686, 0], ["B", "18b", 0.021, 0.1208, 0.6265], ["S", "18b", 0.0429, 0.2461, 0.6417], ["S", "18b", 0.131, 0.0229, 0.1217]], "relaxed_in": "r²SCAN", "starting_structure": "a guess, made by putting other elements into another crystal's structure, and relaxing or resizing it with learned potentials"}, "ground_state": {"method": "r²SCAN", "program": "dft", "energy_above_hull_meV_per_atom": 0, "magnetic_order": "none"}, "notes_on_the_results": {"notes": ["The bands have a gap of 2.29 eV, against a gap of 2.32 eV without spin–orbit coupling.", "Within 0.3 eV of their top, the valence bands have maxima at a point near k = (0.13, 0.13, 0) (one valley, in one spin–orbit branch), at a point near k = (0, 0.78, 0.07) (2 valleys, in one spin–orbit branch, 0.25 eV lower) and at a point near k = (0, 1, 0.1) (2 valleys, in one spin–orbit branch, 0.27 eV lower). Here k is in the reciprocal axes of the conventional cell. Valleys with a barrier of under 15 meV between them count as one. Where the coupling parts the spins, a valley that is named for a point may lie beside it.", "The remaining notes are on the crystal's structure and ground state.", "Only estimates put some other structures of this formula higher, so one may still be lower. They rest partly on stored DFT results in the DFT code's r²SCAN+rVV10, shifted by a fit to the scale of the DFT code's r²SCAN, and partly on a structure that a learned potential relaxed, and DFT didn't."]}, "run_times": {"this_property": ["r²SCAN+SOC single point with band energies, 3 runs (24 atoms, 28 k-points): from 22 s (bands at 5 k-points) to 2.1 min (bands at 96 k-points) on 16 vCPUs (AMD EPYC), summing to 3.0 min.", "BoltzTraP2, band interpolation and Boltzmann transport (24 atoms, 28 bands, 83 irreducible k-points): 6 s on 4 vCPUs (AMD EPYC).", "BoltzTraP2, band interpolation and search for valleys (24 atoms, 28 bands, 83 irreducible k-points): 3 s on 4 vCPUs (AMD EPYC).", "Together these used 49 vCPU-minutes."]}}